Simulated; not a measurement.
{"formula": "VSeS", "space_group": "P3m1", "property": "plasma frequency and Fermi velocity", "method": {"name": "r²SCAN+rVV10", "program": "The DFT code and BoltzTraP2 26.3.1", "known_error": "In our tests on 28 metals, its plasma frequencies missed the measured ones by 13% in the median and were mostly too high, most of all in the magnets Fe and FeSn, at 1.7 and 2.6 times the measured."}, "notes": ["BoltzTraP2 interpolated the bands from 1103 irreducible k-points. The sums over the Fermi surface are at 300 K, without spin–orbit coupling. The plasma frequency is Drude's, unscreened. All electrons are taken to have one mean free path λ, which isn't calculated. Correlations that make electrons heavier are left out.", "These are the figures of the magnetic order that is given, and can change much with that order.", "The remaining notes are on the crystal's structure and ground state.", "Without a U, r²SCAN+rVV10 can turn an insulating sulfide or selenide with moments into a metal, as r²SCAN did GaV₄S₈ in our tests, though most such metals had no gap in HSE06 either.", "r²SCAN+rVV10 can give a metal moments that are too large, or that the real one lacks, and can choose the wrong order."], "caution": "The crystal's structure or ground state is in some doubt; see the notes after the results.", "structure": {"cell": {"a": 3.333, "c": 5.948}, "sites": [["V", "1a", 0, 0, 0], ["Se", "1b", "1/3", "2/3", 0.2694], ["S", "1c", "2/3", "1/3", 0.774]], "relaxed_in": "r²SCAN+rVV10", "starting_structure": "a calculated one from the Alexandria database"}, "values": {"plasma_frequency_eV": 1.41, "rms_fermi_velocity_1e5_m_per_s": 2.21, "resistivity_times_mean_free_path_1e-16_ohm_m2": 83.5, "lowest_plasma_frequency_eV": 0.38, "highest_plasma_frequency_eV": 1.7, "resistivity_times_mean_free_path_along_best_axis_1e-16_ohm_m2": 59.4, "resistivity_times_mean_free_path_along_worst_axis_1e-16_ohm_m2": 443, "spin_polarisation_of_current_percent": -48}, "ground_state": {"method": "r²SCAN+rVV10", "program": "dft", "energy_above_hull_meV_per_atom": 40, "magnetic_order": "ferromagnetic", "kind_of_order_is_decided_in_this_method": false}, "notes_on_the_results": {"notes": ["The plasma frequency is 1.70 eV in the ab plane and 0.38 along c, with a root mean square of 1.41.", "The resistivity times λ is 59.4 × 10⁻¹⁶ Ω m² in the ab plane and 443 along c, with a harmonic mean of 83.5.", "The mean plasma frequency is 0.72 eV for the majority spin and 1.21 eV for the minority spin, which add in squares. In these sums the two spins have 0.27 and 0.03 states per eV and atom, with root-mean-square velocities of 1.19 and 5.89 × 10⁵ m/s. With one relaxation time, the current's spin polarisation is 48%, in favour of the minority spin.", "The remaining notes are on the crystal's structure and ground state.", "The magnetic order is undecided, since the lowest states are too close to rank with confidence."]}, "run_times": {"this_property": ["r²SCAN+rVV10 single point with band energies, 5 runs (3 atoms, 4,608 k-points, spin-polarised): from 9 s to 26 s (both of those: bands at 320 k-points) on 16 vCPUs, summing to 86 s.", "BoltzTraP2, band interpolation and Boltzmann transport, 3 runs (3 atoms, 6 bands): from 9 s (161 irreducible k-points) to 15 s (1,103 irreducible k-points) on 4 vCPUs (AMD EPYC), summing to 34 s.", "Together these used 25 vCPU-minutes."]}}